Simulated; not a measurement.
{"formula": "TaFeRuAl", "space_group": "F-43m", "property": "band gap under pressure", "method": {"name": "r²SCAN, from cells of slightly less and more volume with the shape and atoms relaxed, at 0 K", "program": "dft", "known_error": "In our tests of r²SCAN on nine mostly stiff crystals without moments, the gap's dE/d ln V was on average 1.0 eV from the measured one and its dE/dP 7 meV per GPa, though a soft crystal's error per GPa can be many times that."}, "notes": ["The slopes leave out spin–orbit coupling, which can change them.", "The remaining notes are on the crystal's structure and ground state.", "r²SCAN puts the magnetic metals Cr, Fe and Co too low in energy beside many of their compounds, so one that has been made can seem unstable, most of all where that element is among its competing phases.", "In an intermetallic compound, boride, carbide or silicide of a transition metal, the gap in r²SCAN can be too wide as well as too narrow."], "caution": "Some of these results are doubtful; see the notes after them.", "values": {"gap_slope_with_pressure_meV_per_GPa": -5.9, "gap_slope_with_log_volume_eV": 1.46, "least_direct_gap_slope_with_log_volume_eV": -0.94, "hydrostatic_bulk_modulus_GPa": 247}, "structure": {"cell": {"a": 6.023}, "sites": [["Ta", "4a", 0, 0, 0], ["Fe", "4c", 0.25, 0.25, 0.25], ["Ru", "4d", 0.75, 0.75, 0.75], ["Al", "4b", 0.5, 0.5, 0.5]], "relaxed_in": "r²SCAN", "starting_structure": "a calculated one from the Open Quantum Materials Database"}, "ground_state": {"method": "r²SCAN", "program": "dft", "energy_above_hull_meV_per_atom": 31, "band_gap_eV": 0.49, "band_gap_with_spin_orbit_eV": 0.45, "magnetic_order": "none"}, "notes_on_the_results": {"notes": ["With 2% less and more volume (steps of 0.02 in ln V), and the shape and atoms relaxed, the pressure changes by +5.14 and −4.72 GPa, which is a bulk modulus of 247 GPa.", "The r²SCAN gap changes by −30 meV when squeezed and by +28 meV when stretched, so dE/d ln V is 1.46 eV and dE/dP is −5.9 meV per GPa.", "The least direct gap changes by +19 meV when squeezed and by −19 meV when stretched, so its dE/d ln V is −0.94 eV and its dE/dP is 3.8 meV per GPa.", "A slope of under 1 eV in the volume is within the method's error, so even its sign is unsure."]}, "run_times": {"this_property": ["r²SCAN relaxation in a fixed cell, 3 runs (4 atoms, 9×9×9 k-mesh, 1 step): 6 to 7 s each on 4 vCPUs (AMD EPYC), summing to 20 s.", "r²SCAN single point with band energies, 3 runs (4 atoms, bands at 33 k-points): from 6 s (432 k-points) to 6 s (7×7×7 k-mesh) on 4 vCPUs (AMD EPYC), summing to 18 s.", "Together these used 2.5 vCPU-minutes."]}}